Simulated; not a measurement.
{"formula": "BiGa2O2(AsO4)", "space_group": "C2/c", "property": "spin–orbit splittings at the band edges", "method": {"name": "r²SCAN with spin–orbit coupling", "program": "dft", "known_error": "In our tests on 11 semiconductors with no atom heavier than tellurium, r²SCAN's split-off energies were typically 5% under the measured ones (in Carrier and Wei, arXiv:cond-mat/0403409), while its gaps are usually too narrow, and its spin splittings have had only one test against measurement (Sakano et al., arXiv:1205.3005)."}, "notes": ["The bands, and so the gap, were made self-consistent with spin–orbit coupling, with no atom moved.", "The crystal has an inversion, which with time reversal keeps every level twofold, so no band's spins are split.", "Coordinates of k are in the reciprocal axes of the conventional cell.", "The remaining notes are on the crystal's structure and ground state.", "With spin–orbit coupling a gap in r²SCAN is usually too narrow, so it needn't be nearer the real one than the gap without."], "values": {"r²SCAN_gap_without_the_coupling_eV": 2.68, "r²SCAN_gap_with_the_coupling_eV": 2.46, "valence_top_at": "zone-boundary point k = (1, 0, 0)", "conduction_bottom_at": "zone-boundary point k = (1, 0, 0)", "valence_spin_splitting_meV": 0, "valence_spin_splitting_coefficient_α_eV_Å": 0, "conduction_spin_splitting_meV": 0, "conduction_spin_splitting_coefficient_α_eV_Å": 0}, "structure": {"cell": {"a": 10.333, "b": 9.871, "c": 5.638, "beta": 103.35}, "sites": [["Bi", "4e", 0, 0.1662, 0.25], ["Ga", "8f", 0.2225, 0.1014, 0.7994], ["As", "4e", 0, 0.6431, 0.25], ["O", "8f", 0.1095, 0.2414, 0.6458], ["O", "8f", 0.1116, 0.3281, 0.1025], ["O", "8f", 0.1661, 0.0193, 0.0472]], "relaxed_in": "r²SCAN", "starting_structure": "a calculated one from the Alexandria database"}, "ground_state": {"method": "r²SCAN", "program": "dft", "energy_above_hull_meV_per_atom": 70, "magnetic_order": "none"}, "notes_on_the_results": {"notes": ["Without the coupling, neither edge is a threefold level that lies clear of the other bands, so no split-off energy is given.", "The remaining notes are on the crystal's structure and ground state.", "Without spin–orbit coupling, a wide gap in r²SCAN of an oxide of Bi is typically within about 10% of the measured edge of absorption."]}, "run_times": {"this_property": ["r²SCAN+SOC single point with band energies (20 atoms, 36 k-points, with a search for the band edges over many further k-points): 19 s on 16 vCPUs (AMD EPYC)."]}}